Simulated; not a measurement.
{"series": "Exchange of hydroxide, oxide or water for H₃PO₄, to give W(VI) with n × phosphate, at a net charge of −1", "what_changes": "the number of ligands, n", "about": "These values are gathered from the members' own records, and the series may have further members that aren't given here. A pair of members is compared in the methods that have both. The methods disagree on it if two put it in opposite orders, each by more than any stated margin, and it's otherwise too close to tell if one is within that margin. Signs are counted likewise. A percentage is null where the mean size is within the margin. Agreement between methods doesn't show that they're right.", "quantities": [{"quantity": "log₁₀ K of exchange, with 12 outer waters", "methods_and_checks": ["Single points in def2-TZVPD and SMD water, with any CCSD(T) in a local approximation (DLPNO) and near its basis limit, on B3LYP-D4's structures and vibrations of the lowest forms that a learned potential proposed, at 25 °C. Any CCSD(T) has ωB97M-V's outer waters. All methods share their arrangements, which scatter by about 6 kJ/mol a solute, so small differences between members may be chance. We found too few measured constants of this sort to check it. As a rough guide, this is the check of our binding constants. Against 553 binding constants that were measured, or follow from measured constants, ωB97M-V's values with 12 outer waters were 2.5 powers of ten off on average (50% of their mean size), with a mean error of +1.8.", "The local approximation can err more for a metal's oxo ions than for other species. On seven such reactions it was within 0.04 eV of canonical CCSD(T) for four, and off by 1.0, 2.2 and 2.3 powers of ten for the rest, the last being for HMnO₄'s pKa with no outer waters, which it puts at −2.0 against the canonical −4.3 (about 50% off)."], "members": [{"member": "n = 1", "note": "[WO₃(OH)]⁻ + H₃PO₄ + H₂O ⇌ [WO₂(HPO₄)(OH)(H₂O)₂]⁻.", "ωB97M-V": 6.6, "PBE0-D3(BJ)": 2.6, "r²SCAN-D4": 4.7, "CCSD(T)": 5.5}, {"member": "n = 2", "note": "[WO₂(HPO₄)(OH)(H₂O)₂]⁻ + H₃PO₄ ⇌ [WO₂(H₂PO₄)₂(OH)(H₂O)]⁻ + H₂O.", "ωB97M-V": -1.2, "PBE0-D3(BJ)": -1.8, "r²SCAN-D4": -3.1, "CCSD(T)": -1.4}], "agreement": {"margin": 0.5, "all methods": {"on_each_member's_sign": {"agree": 2, "disagree": 0}, "on_each_pair's_order": {"agree": 1, "disagree": 0}}, "PBE0-D3(BJ) against ωB97M-V": {"on_each_member's_sign": {"agree": 2, "disagree": 0}, "on_each_pair's_order": {"agree": 1, "disagree": 0}, "mean_difference": -2.3, "mean_absolute_difference_as_percent_of_the_mean_size": 59.0, "mean_absolute_difference_in_changes_between_members_as_percent_of_their_mean_size": 43.6}, "r²SCAN-D4 against ωB97M-V": {"on_each_member's_sign": {"agree": 2, "disagree": 0}, "on_each_pair's_order": {"agree": 1, "disagree": 0}, "mean_difference": -1.9, "mean_absolute_difference_as_percent_of_the_mean_size": 48.7, "mean_absolute_difference_in_changes_between_members_as_percent_of_their_mean_size": 0.0}, "CCSD(T) against ωB97M-V": {"on_each_member's_sign": {"agree": 2, "disagree": 0}, "on_each_pair's_order": {"agree": 1, "disagree": 0}, "mean_difference": -0.65, "mean_absolute_difference_as_percent_of_the_mean_size": 16.7, "mean_absolute_difference_in_changes_between_members_as_percent_of_their_mean_size": 11.5}}}, {"quantity": "log₁₀ K of exchange, with no outer waters", "methods_and_checks": ["Single points in def2-TZVPD and SMD water, with any CCSD(T) in a local approximation (DLPNO) and near its basis limit, on B3LYP-D4's structures and vibrations of the lowest forms that a learned potential proposed, at 25 °C. Each species' form was chosen by ωB97M-V, allowing for outer waters, and so needn't be its lowest without them, or in another method. We found too few measured constants of this sort to check it. As a rough guide, this is the check of our binding constants. Against 553 binding constants that were measured, or follow from measured constants, ωB97M-V's values with no outer waters were 9.3 powers of ten off on average (185% of their mean size), with a mean error of +9.3.", "The local approximation can err more for a metal's oxo ions than for other species. On seven such reactions it was within 0.04 eV of canonical CCSD(T) for four, and off by 1.0, 2.2 and 2.3 powers of ten for the rest, the last being for HMnO₄'s pKa with no outer waters, which it puts at −2.0 against the canonical −4.3 (about 50% off)."], "members": [{"member": "n = 1", "note": "[WO₃(OH)]⁻ + H₃PO₄ + H₂O ⇌ [WO₂(HPO₄)(OH)(H₂O)₂]⁻.", "ωB97M-V": 4.0, "PBE0-D3(BJ)": 3.2, "r²SCAN-D4": 5.2, "LC-ωPBE-D3(BJ)": 4.2, "CCSD(T)": 2.9}, {"member": "n = 2", "note": "[WO₂(HPO₄)(OH)(H₂O)₂]⁻ + H₃PO₄ ⇌ [WO₂(H₂PO₄)₂(OH)(H₂O)]⁻ + H₂O.", "ωB97M-V": 6.9, "PBE0-D3(BJ)": 7.3, "r²SCAN-D4": 6.6, "LC-ωPBE-D3(BJ)": 7.8, "CCSD(T)": 6.7}], "agreement": {"margin": 0.5, "all methods": {"on_each_member's_sign": {"agree": 2, "disagree": 0}, "on_each_pair's_order": {"agree": 1, "disagree": 0}}, "PBE0-D3(BJ) against ωB97M-V": {"on_each_member's_sign": {"agree": 2, "disagree": 0}, "on_each_pair's_order": {"agree": 1, "disagree": 0}, "mean_difference": -0.2, "mean_absolute_difference_as_percent_of_the_mean_size": 11.0, "mean_absolute_difference_in_changes_between_members_as_percent_of_their_mean_size": 41.4}, "r²SCAN-D4 against ωB97M-V": {"on_each_member's_sign": {"agree": 2, "disagree": 0}, "on_each_pair's_order": {"agree": 1, "disagree": 0}, "mean_difference": 0.45, "mean_absolute_difference_as_percent_of_the_mean_size": 13.8, "mean_absolute_difference_in_changes_between_members_as_percent_of_their_mean_size": 51.7}, "LC-ωPBE-D3(BJ) against ωB97M-V": {"on_each_member's_sign": {"agree": 2, "disagree": 0}, "on_each_pair's_order": {"agree": 1, "disagree": 0}, "mean_difference": 0.55, "mean_absolute_difference_as_percent_of_the_mean_size": 10.1, "mean_absolute_difference_in_changes_between_members_as_percent_of_their_mean_size": 24.1}, "CCSD(T) against ωB97M-V": {"on_each_member's_sign": {"agree": 2, "disagree": 0}, "on_each_pair's_order": {"agree": 1, "disagree": 0}, "mean_difference": -0.65, "mean_absolute_difference_as_percent_of_the_mean_size": 11.9, "mean_absolute_difference_in_changes_between_members_as_percent_of_their_mean_size": 31.0}}}, {"quantity": "the product's shortest bond from the centre to that ligand, in Å", "methods_and_checks": ["B3LYP-D4 in C-PCM water, with no outer waters. Each species' form was chosen by ωB97M-V, allowing for outer waters, and so needn't be its lowest without them, or in another method."], "members": [{"member": "n = 1", "note": "In [WO₂(HPO₄)(OH)(H₂O)₂]⁻.", "B3LYP-D4": 1.971}, {"member": "n = 2", "note": "In [WO₂(H₂PO₄)₂(OH)(H₂O)]⁻.", "B3LYP-D4": 2.029}]}]}